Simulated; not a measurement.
{"formula": "CeIrH4", "space_group": "C2/c", "property": "electric field gradients and quadrupole couplings", "method": {"name": "r²SCAN", "program": "dft", "known_error": "These runs use the DFT code's usual PAW data, as the ground state did."}, "notes": ["The gradients are for atoms at rest. Vzz is the tensor's principal value of largest size. A coupling is the size of eQVzz/h, for the isotope's tabulated quadrupole moment Q (Stone, IAEA, INDC(NDS)-0833, 2021). A site's number counts its element's sites in the structure's order.", "Spin–orbit coupling is left out, which can move the gradients at and beside Ce and Ir. In our tests it moved some heavy elements' by next to nothing, and Bi's in Bi₂Se₃ by over half.", "The gradients are those of the magnetic state, whose order, uneven filling of the orbitals or slight distortion can give a site a gradient or an asymmetry that the structure's symmetry forbids. Where it makes a site's atoms differ, the largest is given. An NQR line leaves out the hyperfine field of that order, which would split it.", "Our tests had no ²H.", "The remaining notes are on the crystal's structure and ground state.", "r²SCAN leaves the 4f electron of trivalent Ce at the Fermi level, which can make an insulator a metal. A partly filled 4f shell has several states in r²SCAN, and a calculation can end in one that is up to 0.1 eV per atom above the lowest.", "Beside the open 4f shell of trivalent Ce, Eu or Yb, the gap in r²SCAN usually opens at the 4f levels, and was 4 to 8 times too narrow in our tests on five oxides.", "r²SCAN can choose the wrong magnetic order, or give one to a crystal that really has none."], "caution": "The crystal's structure or ground state is in some doubt; see the notes after the results.", "values": {"sites": {"Ce": {"Vzz_1e21_V_per_m2": null}, "Ir": {"Vzz_1e21_V_per_m2": 83.3, "asymmetry": 0.04, "Vzz_axis": "at 89° to the line to its nearest atom, an H", "isotope": "191Ir", "quadrupole_coupling_size_MHz": 1644, "highest_NQR_line_MHz": 822}, "H1": {"Vzz_1e21_V_per_m2": 1.08, "asymmetry": 0.09, "isotope": "2H", "quadrupole_coupling_size_MHz": 0.074, "highest_NQR_line_MHz": 0.057}, "H2": {"Vzz_1e21_V_per_m2": 1.05, "asymmetry": 0.17, "isotope": "2H", "quadrupole_coupling_size_MHz": 0.073, "highest_NQR_line_MHz": 0.058}}}, "structure": {"cell": {"a": 7.967, "b": 4.589, "c": 7.364, "beta": 106.53}, "sites": [["Ce", "4e", 0, 0.2099, 0.25], ["Ir", "4c", 0.25, 0.25, 0], ["H", "8f", 0.035, 0.2973, 0.915], ["H", "8f", 0.2069, 0.0608, 0.5951]], "relaxed_in": "r²SCAN", "starting_structure": "a calculated one from the Alexandria database"}, "ground_state": {"method": "r²SCAN", "program": "dft", "energy_above_hull_meV_per_atom": 9, "magnetic_order": "antiferromagnetic", "kind_of_order_is_decided_in_this_method": false}, "notes_on_the_results": {"notes": ["In 10²¹ V/m², Vzz comes out as +1.26 (asymmetry 0.24) at Ce. That isn't given as a value, since the f shell may be partly filled, and this calculation can't be relied on for which of its orbitals are filled.", "Among the atoms of Ir, Vzz lies along 2 different directions.", "By Löwdin's projections in the DFT code, Ir's d orbitals hold 8.13 electrons, and dxy + dx²−y² − (dxz + dyz)/2 − dz² is −0.45, with z along the axis of Vzz. These counts move charge from anions to cations, so they compare only between sites with like neighbours, and to about 0.03 electron. A positive imbalance makes Vzz more positive, but uneven p orbitals, which aren't counted, often outweigh it.", "The gradient at Ir is less sure than the known error says.", "The remaining notes are on the crystal's structure and ground state.", "The magnetic order is undecided, since the states that were compared may fill their orbitals differently."]}, "run_times": {"this_property": ["r²SCAN single point with electric field gradients (24 atoms, 160 k-points, spin-polarised): 76 s on 16 vCPUs (Intel Xeon).", "r²SCAN single point (24 atoms, 160 k-points, spin-polarised): 5.6 min on 16 vCPUs (Intel Xeon).", "Together these used 1.8 vCPU-hours."]}}